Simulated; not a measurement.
{"material": "amorphous AlBO₃ on InGaP₂", "family": "amorphous insulators on silicon, germanium and other cubic channels", "design": {"channel": "InGaP2", "host": "B", "guest": "Al", "share": 0.5, "nitrogen": 0}, "what": "one periodic stack of amorphous AlBO₃ and InGaP₂(001), with two interfaces", "formula": "Al32Ga24In24B32O108P40", "method": "A stack is periodic, with two abrupt interfaces on InGaP₂(001), and has no native oxide, interlayer, hydrogen or fixed charge. Both of the channel's faces end in Ga and In. The insulator has just enough extra anions to take the electrons of the faces' cut bonds. The channel is an unstrained, ordered cell of eight atoms, and not a random alloy. The insulator was melted and quenched between the faces by the learned potential PET-MAD, with every mass set to 25 u, under restraints that keep the channel whole, its back bonds free of anions, the anions apart and the film unpolarised. Then r²SCAN relaxed it for up to about eight steps at one k-point, with the channel's inner planes held, and lined up the two sides by the potentials at their atoms. The insulator's edges are medians over 6 cells of the glass alone, which PET-MAD quenched and r²SCAN relaxed. They are from PBE0 with 1/ε∞ of exact exchange, in one snapshot of PET-MAD's zero-point and 300 K vibrations. The channel's edges are HSE06's at r²SCAN's lattice, with the valence edge raised as spin–orbit coupling raises r²SCAN's. The code is our DFT code, but for the channel's lattice and spin–orbit shift and the glass's ε∞, which are VASP's.", "check_against_measurements": {"summary": "This method failed its check, against internal photoemission from one group on 12 channels and photoemission from seven groups on silicon. Between channels, a change in the insulator's conduction edge over the channel's valence edge was 0.68 eV off (root mean square), where 0.5 was allowed and predicting no change gives 0.70. A change of insulator was 0.69 eV off for electrons, against 0.64, and 0.87 for holes, against 0.92. Without silica, both were about twice as far off as predicting no change. Against internal photoemission, the conduction edges of insulators other than silica lay 0.5 eV too low on silicon, on average, and 0.5 eV too high on germanium. Barriers for holes were 0.7 eV too high on average, and Al₂O₃'s and HfO₂'s on silicon 0.9 to 2.3 eV too high. Nine of the alloy channels weren't compared, SiGe among them. The channel's gap, which the barrier for electrons subtracts, is unchecked, as are the density, the permittivity and the bonds.", "properties": {}}, "caveats": ["The potential feels no long-range field, and it sets where the ions near the interface end up, and so the interface's dipole. Melting eight pairs again in r²SCAN moved their mean barriers by up to 0.7 eV, and the standard errors leave that out.", "A stack has a gap if r²SCAN gives it over 0.3 eV at its one k-point. The others are averaged in, and the mean is unsound if they are the majority.", "By our own rule, a cell is partly crystallised if its cations' strongest Bragg peak is over half a perfect crystal's. Glassy ones have 0.15 to 0.4 of it, and some lie between.", "The hybrid's gaps of these glasses can miss those of real films by about 2 eV either way. Silica's is 9.9 eV against a measured 8.9 (Afanas'ev and Stesmans, 2000)."], "this_stack": {"electron_barrier_ev": 2.845, "hole_barrier_ev": 3.894, "r2scan_gap_at_one_k_point_ev": 2.024}, "mean_of_all_stacks": {"electron_barrier_ev": 3.414, "hole_barrier_ev": 3.325, "percent_with_a_gap": 100.0}, "partly_crystallised": false, "strongest_bragg_peak_of_the_cations": 0.109, "mean_atom_of_the_channel_faces": {"bonds_to_insulator_anions": 2.375, "bonds_to_insulator_cations": 0.188, "bonds_along_the_face": 0.0, "share_with_under_four_bonds": 0.062}, "largest_force_left_ev_angstrom": 0.135, "quench_ps": 14.1, "structure_from_learned_potential": {"lattice_angstrom": [[11.355, 0.0, 0.0], [0.0, 11.355, 0.0], [0.0, 0.0, 32.223]], "sites_fractional": [["Ga", 0.0202, 0.0063, 0.425], ["In", 0.2341, 0.2392, 0.4359], ["Ga", 0.9882, 0.5128, 0.4371], ["In", 0.2574, 0.7626, 0.4522], ["Ga", 0.4881, 0.9666, 0.4276], ["In", 0.7755, 0.294, 0.4475], ["Ga", 0.4977, 0.4736, 0.4356], ["In", 0.7792, 0.7705, 0.4646], ["P", 0.1096, 0.3813, 0.3958], ["P", 0.388, 0.1214, 0.3962], ["P", 0.1321, 0.8614, 0.3932], ["P", 0.3878, 0.6282, 0.4016], ["P", 0.6268, 0.3652, 0.3934], ["P", 0.8855, 0.1403, 0.3976], ["P", 0.6402, 0.863, 0.3999], ["P", 0.8737, 0.6453, 0.3988], ["Ga", 0.9996, 0.2544, 0.3517], ["In", 0.2529, 0.9995, 0.3504], ["Ga", 0.9992, 0.7483, 0.3525], ["In", 0.2543, 0.5061, 0.3542], ["Ga", 0.5047, 0.2483, 0.3518], ["In", 0.7543, 0.0058, 0.3539], ["Ga", 0.5041, 0.747, 0.3548], ["In", 0.753, 0.5066, 0.3533], ["P", 0.1144, 0.125, 0.3083], ["P", 0.3856, 0.375, 0.3083], ["P", 0.1144, 0.625, 0.3083], ["P", 0.3856, 0.875, 0.3083], ["P", 0.6144, 0.125, 0.3083], ["P", 0.8856, 0.375, 0.3083], ["P", 0.6144, 0.625, 0.3083], ["P", 0.8856, 0.875, 0.3083], ["Ga", 0.0, 0.0, 0.2643], ["In", 0.25, 0.25, 0.2643], ["Ga", 0.0, 0.5, 0.2643], ["In", 0.25, 0.75, 0.2643], ["Ga", 0.5, 0.0, 0.2643], ["In", 0.75, 0.25, 0.2643], ["Ga", 0.5, 0.5, 0.2643], ["In", 0.75, 0.75, 0.2643], ["P", 0.1144, 0.375, 0.2202], ["P", 0.3856, 0.125, 0.2202], ["P", 0.1144, 0.875, 0.2202], ["P", 0.3856, 0.625, 0.2202], ["P", 0.6144, 0.375, 0.2202], ["P", 0.8856, 0.125, 0.2202], ["P", 0.6144, 0.875, 0.2202], ["P", 0.8856, 0.625, 0.2202], ["Ga", 0.0, 0.25, 0.1762], ["In", 0.25, 0.0, 0.1762], ["Ga", 0.0, 0.75, 0.1762], ["In", 0.25, 0.5, 0.1762], ["Ga", 0.5, 0.25, 0.1762], ["In", 0.75, 0.0, 0.1762], ["Ga", 0.5, 0.75, 0.1762], ["In", 0.75, 0.5, 0.1762], ["P", 0.1144, 0.125, 0.1321], ["P", 0.3856, 0.375, 0.1321], ["P", 0.1144, 0.625, 0.1321], ["P", 0.3856, 0.875, 0.1321], ["P", 0.6144, 0.125, 0.1321], ["P", 0.8856, 0.375, 0.1321], ["P", 0.6144, 0.625, 0.1321], ["P", 0.8856, 0.875, 0.1321], ["Ga", 0.9955, 0.0026, 0.0861], ["In", 0.2481, 0.2513, 0.0893], ["Ga", 0.9998, 0.5006, 0.0894], ["In", 0.2506, 0.7513, 0.087], ["Ga", 0.5008, 0.997, 0.0887], ["In", 0.7529, 0.2492, 0.0882], ["Ga", 0.5029, 0.4998, 0.0879], ["In", 0.7541, 0.7496, 0.0869], ["P", 0.1182, 0.3818, 0.0468], ["P", 0.3837, 0.1241, 0.0478], ["P", 0.1122, 0.8764, 0.043], ["P", 0.3866, 0.621, 0.0441], ["P", 0.6291, 0.3839, 0.0446], ["P", 0.8828, 0.1353, 0.0387], ["P", 0.6236, 0.884, 0.0429], ["P", 0.8865, 0.6167, 0.0445], ["Ga", 0.9938, 0.2865, 0.9996], ["In", 0.2499, 0.007, 0.002], ["Ga", 0.0236, 0.7213, 0.0039], ["In", 0.2586, 0.4884, 0.9988], ["Ga", 0.5007, 0.2566, 0.0108], ["In", 0.7229, 0.0364, 0.9956], ["Ga", 0.5227, 0.7352, 0.0072], ["In", 0.7599, 0.5008, 0.9918], ["O", 0.2766, 0.525, 0.7042], ["O", 0.4246, 0.8794, 0.4689], ["B", 0.4772, 0.527, 0.6152], ["Al", 0.7883, 0.8504, 0.6503], ["O", 0.2384, 0.1296, 0.5337], ["O", 0.7272, 0.2808, 0.9077], ["B", 0.3242, 0.4775, 0.6694], ["O", 0.8768, 0.7246, 0.7628], ["O", 0.2906, 0.0948, 0.8631], ["Al", 0.8141, 0.5958, 0.7938], ["O", 0.0628, 0.7334, 0.5323], ["O", 0.459, 0.5163, 0.9235], ["O", 0.4869, 0.7635, 0.9494], ["O", 0.7912, 0.5881, 0.849], ["O", 0.0978, 0.0778, 0.7567], ["O", 0.3734, 0.0217, 0.6368], ["O", 0.12, 0.7601, 0.8115], ["Al", 0.7045, 0.5837, 0.5987], ["O", 0.7119, 0.2176, 0.4993], ["O", 0.8922, 0.1829, 0.7989], ["Al", 0.2568, 0.9757, 0.8969], ["Al", 0.1508, 0.0311, 0.5071], ["Al", 0.1457, 0.4555, 0.5655], ["O", 0.5729, 0.0468, 0.6875], ["O", 0.8777, 0.4127, 0.6948], ["Al", 0.8546, 0.2627, 0.6903], ["O", 0.0846, 0.4503, 0.6882], ["O", 0.8305, 0.3452, 0.5445], ["B", 0.9224, 0.7562, 0.921], ["O", 0.8848, 0.393, 0.8758], ["O", 0.8813, 0.8386, 0.8947], ["O", 0.9443, 0.9067, 0.4624], ["Al", 0.5178, 0.2645, 0.7856], ["O", 0.353, 0.6922, 0.5063], ["B", 0.6739, 0.3472, 0.6449], ["B", 0.6291, 0.8959, 0.7714], ["B", 0.1204, 0.4103, 0.646], ["O", 0.4176, 0.2043, 0.603], ["O", 0.5079, 0.8361, 0.559], ["O", 0.7556, 0.7091, 0.6296], ["Al", 0.552, 0.63, 0.9313], ["Al", 0.4289, 0.1641, 0.8698], ["O", 0.4849, 0.1728, 0.7419], ["B", 0.7421, 0.24, 0.5395], ["O", 0.6408, 0.6691, 0.8904], ["B", 0.6324, 0.5835, 0.5037], ["O", 0.8278, 0.067, 0.8561], ["B", 0.16, 0.5232, 0.7144], ["Al", 0.4978, 0.3042, 0.5671], ["O", 0.9711, 0.0629, 0.9306], ["O", 0.4113, 0.2698, 0.8263], ["O", 0.1929, 0.8793, 0.5062], ["B", 0.9146, 0.9278, 0.5034], ["O", 0.6724, 0.5839, 0.7711], ["Al", 0.1641, 0.0999, 0.8144], ["O", 0.7727, 0.4139, 0.7835], ["B", 0.1549, 0.8086, 0.5393], ["O", 0.4006, 0.2818, 0.5253], ["O", 0.6773, 0.9424, 0.8059], ["O", 0.6291, 0.6259, 0.9804], ["O", 0.546, 0.6266, 0.6058], ["O", 0.4674, 0.2514, 0.9122], ["O", 0.2526, 0.3883, 0.854], ["B", 0.3204, 0.5788, 0.519], ["O", 0.8149, 0.8801, 0.5169], ["O", 0.3503, 0.7648, 0.6227], ["O", 0.9682, 0.5766, 0.8081], ["O", 0.2111, 0.9466, 0.8011], ["B", 0.8141, 0.8031, 0.738], ["O", 0.192, 0.1501, 0.6403], ["O", 0.8001, 0.1327, 0.5626], ["Al", 0.6784, 0.0675, 0.835], ["O", 0.0065, 0.2278, 0.5349], ["O", 0.901, 0.6411, 0.5013], ["O", 0.2326, 0.3223, 0.4959], ["O", 0.6099, 0.4968, 0.4768], ["O", 0.3672, 0.873, 0.9896], ["Al", 0.4805, 0.7875, 0.5104], ["O", 0.0893, 0.4843, 0.8902], ["Al", 0.0407, 0.6912, 0.7728], ["Al", 0.1759, 0.9387, 0.7469], ["O", 0.3033, 0.9897, 0.7159], ["B", 0.448, 0.0922, 0.6177], ["B", 0.2859, 0.3028, 0.8267], ["O", 0.2248, 0.3155, 0.5698], ["O", 0.2159, 0.2411, 0.8021], ["O", 0.8673, 0.572, 0.5852], ["O", 0.9329, 0.4189, 0.9681], ["Al", 0.2799, 0.2625, 0.6173], ["B", 0.1705, 0.8529, 0.8289], ["B", 0.6117, 0.9837, 0.6492], ["B", 0.7197, 0.5866, 0.8831], ["O", 0.9493, 0.6021, 0.6722], ["O", 0.082, 0.0074, 0.6903], ["O", 0.088, 0.6281, 0.4676], ["Al", 0.627, 0.1697, 0.9212], ["O", 0.997, 0.997, 0.5273], ["B", 0.9517, 0.33, 0.5383], ["O", 0.5699, 0.0958, 0.873], ["B", 0.2454, 0.8121, 0.6163], ["O", 0.5781, 0.3056, 0.6661], ["O", 0.177, 0.0252, 0.9413], ["O", 0.766, 0.2521, 0.6429], ["B", 0.1954, 0.4247, 0.8897], ["Al", 0.0309, 0.8532, 0.6806], ["O", 0.7412, 0.2242, 0.7265], ["Al", 0.86, 0.9896, 0.9047], ["Al", 0.9508, 0.1089, 0.5624], ["Al", 0.9088, 0.666, 0.6254], ["O", 0.5664, 0.3964, 0.7657], ["O", 0.6423, 0.2532, 0.5699], ["O", 0.7299, 0.0364, 0.9315], ["O", 0.1144, 0.6012, 0.9754], ["Al", 0.7116, 0.1372, 0.6073], ["O", 0.8831, 0.4289, 0.4696], ["O", 0.6491, 0.1978, 0.8051], ["O", 0.0943, 0.1907, 0.9709], ["O", 0.2623, 0.3788, 0.6528], ["O", 0.5867, 0.8644, 0.6459], ["O", 0.0093, 0.4382, 0.5386], ["O", 0.2475, 0.4046, 0.9272], ["O", 0.1948, 0.8269, 0.5777], ["Al", 0.4043, 0.3802, 0.9322], ["O", 0.0009, 0.1106, 0.613], ["O", 0.1171, 0.4962, 0.6164], ["O", 0.4647, 0.4388, 0.5879], ["O", 0.5666, 0.0651, 0.6143], ["O", 0.3807, 0.4892, 0.5009], ["O", 0.1325, 0.0873, 0.457], ["O", 0.1087, 0.5811, 0.7436], ["B", 0.0197, 0.6695, 0.4997], ["Al", 0.857, 0.5138, 0.533], ["Al", 0.2369, 0.0068, 0.6641], ["O", 0.2319, 0.5644, 0.5453], ["Al", 0.775, 0.2601, 0.7801], ["O", 0.595, 0.1654, 0.9763], ["O", 0.864, 0.849, 0.7016], ["Al", 0.9451, 0.5327, 0.8603], ["O", 0.9484, 0.8172, 0.6339], ["B", 0.9587, 0.4924, 0.686], ["B", 0.7843, 0.3809, 0.8978], ["O", 0.1843, 0.8692, 0.8696], ["O", 0.9441, 0.6346, 0.9093], ["O", 0.7318, 0.491, 0.9122], ["O", 0.3884, 0.9277, 0.9178], ["O", 0.6882, 0.4508, 0.6272], ["O", 0.3918, 0.3549, 0.9861], ["O", 0.9722, 0.1789, 0.7059], ["B", 0.3585, 0.3679, 0.4924], ["B", 0.0737, 0.0951, 0.9461], ["O", 0.941, 0.7854, 0.9615], ["O", 0.4197, 0.5272, 0.6527], ["O", 0.6087, 0.7018, 0.4935], ["O", 0.7419, 0.0017, 0.6403], ["O", 0.5153, 0.9182, 0.7603], ["Al", 0.4979, 0.7831, 0.609], ["Al", 0.0226, 0.5255, 0.94], ["B", 0.9223, 0.1162, 0.8318], ["B", 0.6627, 0.4663, 0.7725], ["B", 0.4102, 0.8585, 0.9505], ["Al", 0.4569, 0.017, 0.7268], ["O", 0.0335, 0.088, 0.8423], ["O", 0.1819, 0.8644, 0.6491], ["O", 0.0908, 0.8146, 0.7312], ["O", 0.056, 0.3047, 0.6349], ["Al", 0.5996, 0.1985, 0.7043], ["O", 0.6999, 0.8317, 0.7445], ["B", 0.0443, 0.0956, 0.7192], ["O", 0.6974, 0.5586, 0.5395], ["B", 0.2639, 0.249, 0.532], ["B", 0.075, 0.1865, 0.6309], ["O", 0.3996, 0.3471, 0.4513]]}, "structure_after_r2scan": {"lattice_angstrom": [[11.355, 0.0, 0.0], [0.0, 11.355, 0.0], [0.0, 0.0, 32.223]], "sites_fractional": [["Ga", 0.0142, 0.0055, 0.4243], ["In", 0.2278, 0.237, 0.436], ["Ga", 0.9803, 0.5138, 0.439], ["In", 0.2515, 0.7588, 0.4521], ["Ga", 0.4812, 0.9655, 0.4292], ["In", 0.7623, 0.2971, 0.4488], ["Ga", 0.4902, 0.4701, 0.434], ["In", 0.7712, 0.77, 0.462], ["P", 0.1028, 0.3812, 0.3972], ["P", 0.3831, 0.1198, 0.3966], ["P", 0.1273, 0.8598, 0.3933], ["P", 0.3834, 0.6278, 0.4017], ["P", 0.6208, 0.3632, 0.3922], ["P", 0.8804, 0.1428, 0.3987], ["P", 0.6336, 0.8636, 0.4002], ["P", 0.8696, 0.6444, 0.3989], ["Ga", 0.9971, 0.2527, 0.3519], ["In", 0.2501, 0.9965, 0.3505], ["Ga", 0.9968, 0.7464, 0.3521], ["In", 0.2505, 0.5033, 0.3547], ["Ga", 0.5004, 0.2443, 0.3512], ["In", 0.7526, 0.0048, 0.3544], ["Ga", 0.5017, 0.7462, 0.3546], ["In", 0.7512, 0.5043, 0.3531], ["P", 0.1144, 0.125, 0.3083], ["P", 0.3856, 0.375, 0.3083], ["P", 0.1144, 0.625, 0.3083], ["P", 0.3856, 0.875, 0.3083], ["P", 0.6144, 0.125, 0.3083], ["P", 0.8856, 0.375, 0.3083], ["P", 0.6144, 0.625, 0.3083], ["P", 0.8856, 0.875, 0.3083], ["Ga", 0.0, 0.0, 0.2643], ["In", 0.25, 0.25, 0.2643], ["Ga", 0.0, 0.5, 0.2643], ["In", 0.25, 0.75, 0.2643], ["Ga", 0.5, 0.0, 0.2643], ["In", 0.75, 0.25, 0.2643], ["Ga", 0.5, 0.5, 0.2643], ["In", 0.75, 0.75, 0.2643], ["P", 0.1144, 0.375, 0.2202], ["P", 0.3856, 0.125, 0.2202], ["P", 0.1144, 0.875, 0.2202], ["P", 0.3856, 0.625, 0.2202], ["P", 0.6144, 0.375, 0.2202], ["P", 0.8856, 0.125, 0.2202], ["P", 0.6144, 0.875, 0.2202], ["P", 0.8856, 0.625, 0.2202], ["Ga", 0.0, 0.25, 0.1762], ["In", 0.25, 0.0, 0.1762], ["Ga", 0.0, 0.75, 0.1762], ["In", 0.25, 0.5, 0.1762], ["Ga", 0.5, 0.25, 0.1762], ["In", 0.75, 0.0, 0.1762], ["Ga", 0.5, 0.75, 0.1762], ["In", 0.75, 0.5, 0.1762], ["P", 0.1144, 0.125, 0.1321], ["P", 0.3856, 0.375, 0.1321], ["P", 0.1144, 0.625, 0.1321], ["P", 0.3856, 0.875, 0.1321], ["P", 0.6144, 0.125, 0.1321], ["P", 0.8856, 0.375, 0.1321], ["P", 0.6144, 0.625, 0.1321], ["P", 0.8856, 0.875, 0.1321], ["Ga", 0.9928, 0.0035, 0.0858], ["In", 0.2452, 0.2543, 0.0889], ["Ga", 0.9996, 0.4994, 0.0882], ["In", 0.2462, 0.7561, 0.0876], ["Ga", 0.5002, 0.9957, 0.0886], ["In", 0.7483, 0.2526, 0.0878], ["Ga", 0.5023, 0.5001, 0.0882], ["In", 0.7542, 0.7493, 0.0866], ["P", 0.1226, 0.3879, 0.0445], ["P", 0.3773, 0.1192, 0.0491], ["P", 0.1067, 0.8748, 0.0419], ["P", 0.3884, 0.6286, 0.0464], ["P", 0.6199, 0.3819, 0.0425], ["P", 0.8796, 0.1379, 0.0389], ["P", 0.6245, 0.8847, 0.042], ["P", 0.8821, 0.6134, 0.0427], ["Ga", 0.995, 0.2855, 0.9999], ["In", 0.2393, 0.012, 0.001], ["Ga", 0.0215, 0.717, 0.0022], ["In", 0.2716, 0.5022, 0.9979], ["Ga", 0.4882, 0.2507, 0.0107], ["In", 0.7191, 0.041, 0.995], ["Ga", 0.5214, 0.7387, 0.0067], ["In", 0.7516, 0.499, 0.9899], ["O", 0.2557, 0.5242, 0.7027], ["O", 0.419, 0.8745, 0.4697], ["B", 0.4639, 0.5152, 0.616], ["Al", 0.765, 0.8363, 0.6486], ["O", 0.232, 0.1231, 0.5332], ["O", 0.7119, 0.2673, 0.9051], ["B", 0.3081, 0.4722, 0.6694], ["O", 0.8508, 0.7099, 0.7613], ["O", 0.2724, 0.0844, 0.8622], ["Al", 0.7857, 0.5858, 0.7956], ["O", 0.0569, 0.7317, 0.5336], ["O", 0.3987, 0.5112, 0.9395], ["O", 0.4672, 0.7551, 0.9497], ["O", 0.7648, 0.5812, 0.8521], ["O", 0.0727, 0.0587, 0.7551], ["O", 0.3615, 0.0107, 0.6377], ["O", 0.0913, 0.7498, 0.8102], ["Al", 0.6933, 0.5687, 0.5959], ["O", 0.7031, 0.2105, 0.4993], ["O", 0.8721, 0.1842, 0.7994], ["Al", 0.2361, 0.9638, 0.8947], ["Al", 0.1436, 0.0265, 0.5063], ["Al", 0.1374, 0.447, 0.5646], ["O", 0.5595, 0.0364, 0.6876], ["O", 0.8622, 0.4025, 0.6949], ["Al", 0.8381, 0.2532, 0.6903], ["O", 0.068, 0.4408, 0.6871], ["O", 0.8217, 0.3344, 0.545], ["B", 0.9114, 0.751, 0.9209], ["O", 0.867, 0.3854, 0.8749], ["O", 0.8649, 0.8322, 0.895], ["O", 0.9373, 0.9036, 0.461], ["Al", 0.496, 0.2563, 0.7847], ["O", 0.3456, 0.6858, 0.5069], ["B", 0.6603, 0.3361, 0.644], ["B", 0.6086, 0.8898, 0.7703], ["B", 0.1072, 0.4011, 0.6453], ["O", 0.4064, 0.192, 0.6031], ["O", 0.502, 0.8246, 0.5599], ["O", 0.7402, 0.6954, 0.6262], ["Al", 0.5131, 0.6126, 0.9345], ["Al", 0.4088, 0.1554, 0.8693], ["O", 0.467, 0.1643, 0.7405], ["B", 0.7341, 0.2308, 0.5396], ["O", 0.5857, 0.6205, 0.8878], ["B", 0.6247, 0.5771, 0.5018], ["O", 0.8099, 0.06, 0.8548], ["B", 0.1399, 0.5156, 0.7136], ["Al", 0.4884, 0.2926, 0.5675], ["O", 0.9544, 0.0616, 0.93], ["O", 0.3899, 0.261, 0.8256], ["O", 0.186, 0.8754, 0.5055], ["B", 0.9073, 0.9233, 0.5019], ["O", 0.6402, 0.5813, 0.7749], ["Al", 0.1421, 0.085, 0.8107], ["O", 0.746, 0.4132, 0.7834], ["B", 0.1511, 0.8052, 0.5391], ["O", 0.394, 0.2736, 0.5251], ["O", 0.6584, 0.9397, 0.804], ["O", 0.6123, 0.6177, 0.9784], ["O", 0.5332, 0.6122, 0.6049], ["O", 0.4502, 0.2446, 0.9114], ["O", 0.2122, 0.3743, 0.8434], ["B", 0.3134, 0.5725, 0.5195], ["O", 0.8065, 0.8771, 0.5151], ["O", 0.3446, 0.758, 0.6251], ["O", 0.9401, 0.5688, 0.8087], ["O", 0.19, 0.9321, 0.7994], ["B", 0.7901, 0.7895, 0.7363], ["O", 0.1818, 0.1424, 0.6407], ["O", 0.7908, 0.1221, 0.5624], ["Al", 0.6599, 0.0625, 0.8341], ["O", 0.9978, 0.2184, 0.5357], ["O", 0.895, 0.6407, 0.5017], ["O", 0.2264, 0.3179, 0.4963], ["O", 0.6048, 0.4909, 0.4743], ["O", 0.3677, 0.8877, 0.9885], ["Al", 0.4737, 0.7801, 0.5106], ["O", 0.0734, 0.4786, 0.8871], ["Al", 0.0135, 0.6769, 0.7721], ["Al", 0.1557, 0.9221, 0.7451], ["O", 0.2836, 0.9794, 0.7153], ["B", 0.4359, 0.0803, 0.6178], ["B", 0.2635, 0.2859, 0.8212], ["O", 0.2174, 0.3077, 0.5701], ["O", 0.2059, 0.2167, 0.7949], ["O", 0.8564, 0.5586, 0.5831], ["O", 0.9321, 0.4146, 0.9672], ["Al", 0.2711, 0.2555, 0.6176], ["B", 0.145, 0.8412, 0.8274], ["B", 0.6021, 0.9753, 0.6494], ["B", 0.6868, 0.5635, 0.8839], ["O", 0.9316, 0.5906, 0.6698], ["O", 0.0633, 0.9944, 0.6881], ["O", 0.0825, 0.6276, 0.4688], ["Al", 0.6102, 0.1604, 0.9203], ["O", 0.9901, 0.9902, 0.5264], ["B", 0.9429, 0.3206, 0.5393], ["O", 0.5508, 0.0873, 0.8723], ["B", 0.2402, 0.8037, 0.6161], ["O", 0.5643, 0.2956, 0.6656], ["O", 0.1593, 0.0117, 0.9399], ["O", 0.7518, 0.2406, 0.643], ["B", 0.1697, 0.4038, 0.8822], ["Al", 0.011, 0.8411, 0.6786], ["O", 0.7238, 0.2185, 0.7268], ["Al", 0.8449, 0.9846, 0.9038], ["Al", 0.9413, 0.0984, 0.5621], ["Al", 0.8936, 0.6555, 0.6227], ["O", 0.5398, 0.3909, 0.7659], ["O", 0.6324, 0.2417, 0.57], ["O", 0.7143, 0.0288, 0.9308], ["O", 0.1147, 0.5986, 0.9731], ["Al", 0.7004, 0.1261, 0.6066], ["O", 0.8699, 0.4334, 0.4721], ["O", 0.6287, 0.1937, 0.8046], ["O", 0.0864, 0.1728, 0.9738], ["O", 0.2504, 0.37, 0.6538], ["O", 0.5843, 0.8526, 0.6461], ["O", 0.0011, 0.428, 0.5383], ["O", 0.2212, 0.3633, 0.9171], ["O", 0.2002, 0.8204, 0.5763], ["Al", 0.3683, 0.359, 0.9337], ["O", 0.993, 0.0999, 0.6123], ["O", 0.1077, 0.4866, 0.6157], ["O", 0.4505, 0.423, 0.5904], ["O", 0.5544, 0.0526, 0.6142], ["O", 0.3779, 0.4831, 0.5031], ["O", 0.1266, 0.0848, 0.4566], ["O", 0.0855, 0.567, 0.7439], ["B", 0.0131, 0.6687, 0.5008], ["Al", 0.8495, 0.5058, 0.5295], ["Al", 0.2209, 0.9963, 0.663], ["O", 0.2225, 0.5567, 0.5448], ["Al", 0.7542, 0.259, 0.7802], ["O", 0.5845, 0.1629, 0.9756], ["O", 0.8408, 0.833, 0.6999], ["Al", 0.9241, 0.5274, 0.8613], ["O", 0.9303, 0.8066, 0.6323], ["B", 0.9418, 0.482, 0.6845], ["B", 0.7694, 0.3679, 0.8975], ["O", 0.1578, 0.8598, 0.868], ["O", 0.9318, 0.6285, 0.9098], ["O", 0.7158, 0.4755, 0.9148], ["O", 0.3671, 0.9105, 0.9141], ["O", 0.6765, 0.4384, 0.6258], ["O", 0.3622, 0.3311, 0.9872], ["O", 0.954, 0.1665, 0.7045], ["B", 0.353, 0.3635, 0.4929], ["B", 0.0594, 0.0844, 0.9462], ["O", 0.9367, 0.7828, 0.9607], ["O", 0.4056, 0.5206, 0.6535], ["O", 0.6009, 0.6953, 0.4927], ["O", 0.7309, 0.9943, 0.6405], ["O", 0.494, 0.9105, 0.7596], ["Al", 0.4911, 0.7695, 0.6093], ["Al", 0.0207, 0.5205, 0.9389], ["B", 0.9032, 0.1121, 0.8308], ["B", 0.6329, 0.4637, 0.7735], ["B", 0.3958, 0.8552, 0.9493], ["Al", 0.4376, 0.0086, 0.7255], ["O", 0.0146, 0.0815, 0.8403], ["O", 0.1687, 0.8535, 0.6474], ["O", 0.0688, 0.8004, 0.729], ["O", 0.044, 0.2953, 0.6343], ["Al", 0.5847, 0.1884, 0.7038], ["O", 0.6778, 0.8225, 0.7439], ["B", 0.0236, 0.0808, 0.7172], ["O", 0.6875, 0.5481, 0.5376], ["B", 0.2576, 0.2423, 0.5318], ["B", 0.0649, 0.1776, 0.6302], ["O", 0.392, 0.3454, 0.4515]]}, "definitions": "The barrier for holes is the channel's valence edge less the insulator's, and that for electrons is the insulator's conduction edge less the channel's. By our own rule, the glass's valence edge passes over one filled level for every 20 anions, which in oxides usually puts it 0.2 to 0.7 eV under the highest, and with nitrogen can put it further. Its conduction edge passes over up to as many empty levels that are spread over fewer than ten atoms.", "run_times": ["r²SCAN and HSE06 on the channel's crystal in our DFT code (8 atoms): 85 s on 16 vCPUs (Intel Xeon).", "melt, quench and vibrations of the glass with PET-MAD, 6 runs (130 atoms): 977 to 2,703 s each on 4 vCPUs (AMD EPYC, Intel Xeon).", "r²SCAN relaxation of the glass in our DFT code, 6 runs (130 atoms): 220 to 573 s each on 16 vCPUs (AMD EPYC, Intel Xeon).", "levels of the glass in our DFT code, once with HSE06 and twice with dielectric-dependent PBE0, 6 runs (130 atoms): 246 to 554 s each on 16 vCPUs (AMD EPYC, Intel Xeon).", "melt and quench of the insulator on the channel with PET-MAD, 10 runs (260 atoms): 550 to 1,714 s each on 16 vCPUs (AMD EPYC, Intel Xeon).", "r²SCAN relaxation of the stack in our DFT code, 10 runs (260 atoms): 220 to 495 s each on 16 vCPUs (AMD EPYC, Intel Xeon)."]}